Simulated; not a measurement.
{"formula": "CaNi2Sn", "space_group": "Pmma", "property": "optical response and colour of a metal", "method": {"name": "r²SCAN", "program": "dft", "known_error": "In our tests on 21 metals, its reflectance near 633 nm missed the measured one by 4 percentage points in the median, but by 19 to 28 in copper, TiN and AuAl₂, and in an earlier test by 38 in VN."}, "notes": ["The spectrum is that of independent particles, without local fields or spin–orbit coupling. The free electrons' damping isn't calculated, but taken as 0.1 eV. The transitions between bands are smeared by 0.1 eV, and their lifetimes, which would smooth peaks and dips, are left out.", "A reflectance is a flat surface's at normal incidence, and the colour is that of its mirror reflection in daylight. They and ε are means over polarisations. The film is free-standing and has that mean ε, and the sunlight is AM1.5G. The sphere is far smaller than the wavelength, and a value for a range is a mean over photon energy.", "The lowest plasmon is taken as the first energy at which ε₁ rises through zero with an ε₂ under 2, or under 5 if that zero is sharp. The strongest peak of energy loss can lie far higher. Over 8 eV ε₁ often grazes zero, so the plasmon can be many eV wide, and another zero could have counted. Its energy hasn't been tested against measurement."], "values": {"unscreened_plasma_energy_of_free_electrons_eV": 4.15, "least_unscreened_plasma_energy_over_polarisations_eV": 3.96, "polarisation_of_plasmon_and_onset": "none, as they are those of the mean ε", "lowest_plasmon_eV": 12.8, "interband_onset_eV": null, "reflectance_percent": {"450 nm": 51, "550 nm": 53, "633 nm": 60, "650 nm": 61}, "permittivity_at_633_nm": {"ε1": -6.5, "ε2": 13}, "interband_ε2": {"0.5 eV": 75, "0.75 eV": 55, "1 eV": 33, "1.25 eV": 22, "1.5 eV": 18, "2 eV": 13, "3 eV": 9.7, "5 eV": 5.9}, "plasmonic_quality_−ε1/ε2_at_633_nm": 0.49, "colour_CIELAB": {"L*": 78, "a*": 4, "b*": 4, "C*": 6}, "sunlight_absorbed_by_an_opaque_piece_percent": 37, "daylight_through_a_10_nm_film_percent": 35, "width_of_hyperbolic_range_eV": 0.0, "absorption_of_a_small_sphere_in_water_um2_per_um3": {"400 to 700 nm": 23, "700 to 1350 nm": 5.7}, "mean_interband_ε2_from_800_to_2500_nm": 38}, "structure": {"cell": {"a": 5.137, "b": 4.033, "c": 7.021}, "sites": [["Ca", "2e", 0.25, 0, 0.2901], ["Ni", "2b", 0, 0.5, 0], ["Ni", "2e", 0.25, 0, 0.8983], ["Sn", "2f", 0.25, 0.5, 0.6749]], "relaxed_in": "r²SCAN", "starting_structure": "a calculated one from the Alexandria database"}, "ground_state": {"method": "r²SCAN", "program": "dft", "energy_above_hull_meV_per_atom": 44, "magnetic_order": "none", "kind_of_order_is_decided_in_this_method": false}, "notes_on_the_results": {"notes": ["The free electrons' plasma energy is 4.15 eV (4.4 along a, 4.1 along b and 4.0 along c). With the transitions between bands, the lowest plasmon lies at 12.80 eV, where the mean ε₁ rises through zero and ε₂, with the free electrons' part, is 0.86.", "The mean ε₂ of the transitions between bands is already over 1 at 0.3 eV, the lowest energy that is looked at, so no onset is given. A clear window, in which it stays under 1 just above the plasmon, is looked for only where the plasmon lies under 5 eV.", "At 633 nm, depending on the polarisation, it reflects 61% along a, 55% along b and 63% along c, a contrast of 8 points.", "The absorption of a small sphere of it in water has no strong, clear peak between 0.5 and 5 eV, but rises to 84 μm² per μm³ by 5 eV. The sphere's plasmon needs ε₁ near −3.5 and a small ε₂.", "From 6.11 eV to 6.91 eV, ε₁ is negative for one polarisation and positive for another, and that is the widest of several such stretches. But to count as hyperbolic it has to be larger in size than ε₂ in both, and no such range is 0.05 eV wide. Within that stretch it comes nearest at 6.76 eV, where ε is −0.09 + 3.8i along a, 0.36 + 4.1i along b and −1.7 + 3.3i along c."]}, "run_times": {"this_property": ["r²SCAN single point with independent-particle optics (8 atoms, 420 k-points, 210-point k-mesh for the optics, 135 bands, k·p interpolation between the k-points): 1.9 min on 4 vCPUs (Intel Xeon)."]}}